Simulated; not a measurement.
{"formula": "Y4Ni3Au", "space_group": "Pmm2", "property": "plasma frequency and Fermi velocity", "method": {"name": "r²SCAN", "program": "The DFT code and BoltzTraP2 26.3.1", "known_error": "In our tests on 28 metals, its plasma frequencies missed the measured ones by 13% in the median and were mostly too high, most of all in the magnets Fe and FeSn, at 1.7 and 2.6 times the measured."}, "notes": ["BoltzTraP2 interpolated the bands from 1375 irreducible k-points. The sums over the Fermi surface are at 300 K, without spin–orbit coupling. The plasma frequency is Drude's, unscreened. All electrons are taken to have one mean free path λ, which isn't calculated. Correlations that make electrons heavier are left out."], "values": {"plasma_frequency_eV": 4.0, "rms_fermi_velocity_1e5_m_per_s": 4.41, "resistivity_times_mean_free_path_1e-16_ohm_m2": 14.4, "lowest_plasma_frequency_eV": 2.47, "highest_plasma_frequency_eV": 4.84, "resistivity_times_mean_free_path_along_best_axis_1e-16_ohm_m2": 10.1, "resistivity_times_mean_free_path_along_worst_axis_1e-16_ohm_m2": 37.0}, "structure": {"cell": {"a": 3.783, "b": 4.343, "c": 10.244}, "sites": [["Y", "1a", 0, 0, 0], ["Y", "1b", 0, 0.5, 0.2945], ["Y", "1c", 0.5, 0, 0.5067], ["Y", "1d", 0.5, 0.5, 0.7728], ["Ni", "1a", 0, 0, 0.7115], ["Ni", "1b", 0, 0.5, 0.5747], ["Ni", "1c", 0.5, 0, 0.2257], ["Au", "1d", 0.5, 0.5, 0.0683]], "relaxed_in": "r²SCAN", "starting_structure": "a calculated one from the Alexandria database"}, "ground_state": {"method": "r²SCAN", "program": "dft", "energy_above_hull_meV_per_atom": 19, "magnetic_order": "none"}, "notes_on_the_results": {"notes": ["The plasma frequency is 4.84 eV along b, 4.31 along a and 2.47 along c, with a root mean square of 4.00. On their own k-mesh, these sums have 0.66 states per eV and atom at the Fermi level.", "The resistivity times λ is 10.1 × 10⁻¹⁶ Ω m² along b, 12.2 along a and 37.0 along c, with a harmonic mean of 14.4."]}, "run_times": {"this_property": ["r²SCAN single point with band energies (8 atoms, 288 k-points, bands at 90 k-points): 32 s on 4 vCPUs (AMD EPYC).", "r²SCAN single point with band energies, 6 runs (8 atoms, 288 k-points): from 14 s (bands at 225 k-points) to 49 s (bands at 1,375 k-points) on 16 vCPUs (AMD EPYC), summing to 2.7 min.", "BoltzTraP2, band interpolation and Boltzmann transport, 4 runs (8 atoms, 6 bands): from 4 s (90 irreducible k-points) to 10 s (1,375 irreducible k-points) on 4 vCPUs (AMD EPYC), summing to 22 s.", "Together these used 47 vCPU-minutes."]}}